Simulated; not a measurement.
{"formula": "Cu2CdSiS4", "space_group": "Pmn2_1", "property": "relaxed structure and ground state", "method": {"name": "HSEsol", "program": "dft", "in_general": "The crystal is relaxed with density functional theory in a plane-wave PAW code, using HSEsol, a hybrid of PBEsol with a quarter of exact exchange at short range, with spin. DFT starts from a learned potential's guess (PET-MAD or PET-OMat) where that lies near the starting structure, and from the starting structure too where the guess goes far. A few collinear magnetic orders are tried wherever a moment survives, and the relaxation keeps the starting symmetry unless such an order lowers it. All this is at 0 K, for perfectly ordered crystals, without zero-point energy, spin–orbit coupling, a Hubbard U or long-range dispersion forces. Here r²SCAN relaxes each crystal first and searches its magnetic orders. HSEsol then relaxes it again on a coarser k-mesh, and its energy is corrected to the usual mesh by the change that r²SCAN shows between the two. In HSE06, where we tested it, that leaves an error of about 2 meV per atom in an insulator, and up to 20 in a metal. Where both functionals give a crystal no moments and a gap of over 0.15 eV, and r²SCAN shows that the coarser mesh displaces its structure, that is corrected in the same way.", "caveats": ["HSEsol keeps HSE06's screening length, which HSE06's authors chose partly by its agreement with 13 solids' measured band gaps, and this crystal may have been among them."]}, "structure": {"cell": {"a": 7.561, "b": 6.418, "c": 6.201}, "sites": [["Cu", "4b", 0.2481, 0.1755, 0], ["Cd", "2a", 0, 0.3475, 0.4958], ["Si", "2a", 0, 0.68, 0.9932], ["S", "2a", 0, 0.3601, 0.9011], ["S", "2a", 0, 0.7061, 0.3359], ["S", "4b", 0.2245, 0.8392, 0.8672]], "relaxed_in": "HSEsol", "starting_structure": "a calculated one from the Materials Project", "before_relaxation": {"space_group": "Pmn2_1", "cell": {"a": 7.661, "b": 6.495, "c": 6.284}, "sites": [["Cu", "4b", 0.2482, 0.1756, 0], ["Cd", "2a", 0, 0.349, 0.497], ["Si", "2a", 0, 0.6812, 0.993], ["S", "2a", 0, 0.3594, 0.9047], ["S", "2a", 0, 0.7099, 0.3356], ["S", "4b", 0.2239, 0.8411, 0.8655]]}}, "values": {"volume_Å3_per_atom": 18.81, "density_g_per_cm3": 4.37, "formation_energy_eV_per_atom": -0.679, "band_gap_eV": 2.36, "least_direct_gap_eV": 2.36, "magnetic_order": "none"}, "notes_on_the_results": {"notes": ["Relaxed Cu₂CdSiS₄: space group Pmn2_1, 16 atoms in the primitive cell, 18.81 Å³ per atom, 4.37 g/cm³", "Neighbours: Cu has 4 S (2 at 2.29, 1 at 2.30 and 1 at 2.32 Å) [CuS₄ tetrahedron, angles 102 to 113°]. Cd has 4 S (2 at 2.51 and 2 at 2.53 Å) [CdS₄ tetrahedron]. Si has 4 S at 2.13 Å [SiS₄ tetrahedron]. S1 has 1 Si at 2.13 Å, 2 Cu at 2.30 Å and 1 Cd at 2.51 Å. S2 has 1 Si at 2.13 Å, 2 Cu at 2.29 Å and 1 Cd at 2.51 Å. S3 has 1 Si at 2.13 Å, 2 Cu at 2.29 and 2.32 Å and 1 Cd at 2.53 Å. The shortest Cu–Cd distance is 3.61 Å, Cu–Si 3.69 Å, Cd–Si 3.75 Å and Cu–Cu 3.75 Å.", "Formation energy: −0.679 eV per atom, from fcc Cu (space group Fm-3m), hcp Cd (space group P6_3/mmc), Si (space group Fd-3m) and orthorhombic S₈ (space group Fddd).", "Magnetism: no moments.", "r²SCAN had relaxed the crystal to 19.11 Å³ per atom.", "Band gap (HSEsol): 2.36 eV, direct, at Γ. On this structure r²SCAN's gap is 1.56 eV, and direct."]}, "run_times": {"this_calculation": ["r²SCAN single point, 4 runs (16 atoms): from 9 s (3×3×3 k-mesh) to 49 s (120 k-points) on 4 vCPUs, summing to 2.4 min.", "r²SCAN relaxation (16 atoms, 36 k-points, 5 steps): 17 s on 4 vCPUs (AMD EPYC).", "HSEsol relaxation (16 atoms, 3×3×3 k-mesh, 4 steps): 2.6 min on 16 vCPUs (AMD EPYC).", "r²SCAN single point with band energies (16 atoms, 36 k-points, bands at 72 k-points): 15 s on 16 vCPUs (Intel Xeon).", "r²SCAN single point with band energies (16 atoms, 36 k-points, bands at 4 k-points): 11 s on 4 vCPUs (AMD EPYC).", "HSEsol single point with band energies (16 atoms, 36 k-points, bands at 1 k-point): 91 s on 16 vCPUs (Intel Xeon).", "Together these used 82 vCPU-minutes."]}}